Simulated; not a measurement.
{"formula": "C28H18N6O10Zn2", "space_group": "P-1", "property": "effective masses", "method": {"name": "r²SCAN+rVV10 without spin–orbit coupling or phonons, as the bare bands' conductivity masses, averaged over each edge's carriers at 300 K", "program": "The DFT code and BoltzTraP2 26.3.1"}, "notes": ["A carrier's mass is the harmonic mean over directions.", "The distance to the next band is the least at one k-point, among the states within 0.1 eV of the edge.", "A density-of-states mass gives the effective density of states at 300 K, and can lie under the conductivity mass where a band isn't parabolic.", "Values are capped at 50 mₑ. A heavier mass is only rough, and the interpolation's noise can make it far too light.", "Coordinates of k are in the reciprocal axes of the conventional cell.", "The remaining notes are on the crystal's structure and ground state.", "The gap in r²SCAN+rVV10 is typically 20 to 30% too narrow, by our tests."], "caution": "Some of these results are doubtful; see the notes after them.", "structure": {"cell": {"a": 7.357, "b": 9.666, "c": 10.228, "alpha": 93.74, "beta": 110.16, "gamma": 109.75}, "sites": [["Zn", "2i", 0.2459, 0.0434, 0.4441], ["C", "2i", 0.0186, 0.3659, 0.4578], ["C", "2i", 0.021, 0.2312, 0.7841], ["C", "2i", 0.041, 0.8412, 0.0344], ["C", "2i", 0.058, 0.2297, 0.4172], ["C", "2i", 0.162, 0.6397, 0.5213], ["C", "2i", 0.1766, 0.5051, 0.4784], ["C", "2i", 0.2172, 0.4205, 0.0108], ["C", "2i", 0.2394, 0.5446, 0.9484], ["C", "2i", 0.3269, 0.4314, 0.1549], ["C", "2i", 0.338, 0.7867, 0.5428], ["C", "2i", 0.3787, 0.6856, 0.0327], ["C", "2i", 0.4602, 0.5733, 0.2367], ["C", "2i", 0.4726, 0.0524, 0.9526], ["C", "2i", 0.4885, 0.7008, 0.1779], ["O", "2i", 0.046, 0.1952, 0.2955], ["O", "2i", 0.1236, 0.1648, 0.5196], ["O", "2i", 0.3173, 0.9077, 0.5745], ["O", "2i", 0.3937, 0.8008, 0.9642], ["O", "2i", 0.5021, 0.2202, 0.4723], ["N", "2i", 0.0747, 0.2775, 0.9245], ["N", "2i", 0.1197, 0.9068, 0.2571], ["N", "2i", 0.16, 0.9538, 0.1426], ["H", "2i", 0.0328, 0.8371, 0.9266], ["H", "2i", 0.0903, 0.2947, 0.7188], ["H", "2i", 0.1492, 0.5364, 0.837], ["H", "2i", 0.3152, 0.5103, 0.4604], ["H", "2i", 0.308, 0.3324, 0.2011], ["H", "2i", 0.3078, 0.037, 0.9224], ["H", "2i", 0.4036, 0.1909, 0.7548], ["H", "2i", 0.4525, 0.4125, 0.6507], ["H", "2i", 0.4991, 0.9677, 0.1435]], "relaxed_in": "r²SCAN+rVV10", "starting_structure": "a measured one from the Crystallography Open Database"}, "values": {"electron_mass_mₑ": 4.5, "electron_masses_by_direction_mₑ": {"at 15° from the normal to the ac plane": 1.9, "at 9° from a": 7.3, "normal to the ab plane": "over 50"}, "electron_density_of_states_mass_mₑ": 5.3, "effective_density_of_conduction_states_at_300_K_per_cm3": 3e+20, "conduction_bottom_at": "zone-boundary point k = (0, 0.5, 0)", "distance_to_the_next_conduction_band_eV": 1.05, "hole_mass_mₑ": 8.0, "hole_masses_by_direction_mₑ": {"at 19° from b": 4.4, "at 27° from [110]": 6.8, "normal to the ab plane": "over 50"}, "hole_density_of_states_mass_mₑ": 7.0, "effective_density_of_valence_states_at_300_K_per_cm3": 4.6e+20, "valence_top_at": "zone-boundary point k = (0, 0.5, 0)", "distance_to_the_next_valence_band_eV": 0.14}, "ground_state": {"method": "r²SCAN+rVV10", "program": "dft", "energy_above_hull_meV_per_atom": 250, "magnetic_order": "none"}, "notes_on_the_results": {"notes": ["Electrons, whose edge lies at the zone-boundary point k = (0, 0.5, 0): 1.89 mₑ at 15° from the normal to the ac plane, 7.29 at 9° from a and 1200 normal to the ab plane, with a harmonic mean of 4.50. Their density-of-states mass, with all bands and valleys, is 5.27 mₑ. At the edge's own wavevector, the next band lies 1.20 eV higher. Among the states within 0.1 eV of the edge, that vertical distance falls to about 1.05 eV.", "Holes, whose edge lies at the zone-boundary point k = (0, 0.5, 0): 4.40 mₑ at 19° from b, 6.75 at 27° from [110] and 540 normal to the ab plane, with a harmonic mean of 7.95. Their density-of-states mass, with all bands and valleys, is 6.95 mₑ. At the edge's own wavevector, the next band lies 0.34 eV lower. Among the states within 0.1 eV of the edge, that vertical distance falls to about 0.14 eV."], "on_the_method": {"known_error": "We have no test on bands as narrow as its electrons' and holes', whose masses depend strongly on the functional, and whose real carriers often hop as small polarons."}}, "run_times": {"this_property": ["r²SCAN+rVV10 single point with band energies, 5 runs (64 atoms, 18 k-points): from 22 s (bands at 61 k-points) to 71 s (bands at 320 k-points) on 16 vCPUs (AMD EPYC), summing to 3.8 min.", "BoltzTraP2, band interpolation and Boltzmann transport (64 atoms, 4 bands, 369 irreducible k-points): 4 s on 4 vCPUs (AMD EPYC).", "Together these used 62 vCPU-minutes."]}}